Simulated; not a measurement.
{"formula": "HgIn2Bi", "space_group": "Fm-3m", "property": "orbital make-up of the electronic states", "method": {"name": "r²SCAN+rVV10, with Löwdin's projections of the states", "program": "our DFT code", "known_error": "In our tests on 61 crystals, our DFT code and VASP agreed within 0.05 eV on a centre and 1 point on a share nine times in ten, but another choice of orbitals often changes a share by 10 to 60% of itself, and typically moves a centre by 0.1 eV, or by 0.3 for an early metal's d and 0.7 for a metal's p."}, "notes": ["Our DFT code projects the states on free atoms' orbitals, made orthogonal by Löwdin's method, and our own script averages over energy, so counts and shares are approximate.", "A shell's centre is the mean energy of the middle 80% of its filled states, over all its element's atoms, and its marks are the means around their 10% and 90% points. Its count includes its share of the bonds, so a formally empty shell has one too.", "Energies are from the Fermi level, and states are counted down to −17 eV. A shell may have gaps between its marks, so its centre is a mean and needn't be a level. Weight in a distant band can pull a mark far out, and the centre too.", "Densities of states are of both spins, and are converged to about 5%, except beside narrow peaks and in dips. Those at the Fermi level are averaged over about 0.1 eV, so beside a steep edge they take in its tail.", "The rest of the states lies in shells that aren't named, such as most elements' outer s, or in no orbital, as between the atoms. Most metals' empty p shells aren't projected on, so their neighbours' counts and shares take in part of that weight.", "These states are calculated without spin–orbit coupling, which would split Bi 6p, Hg 5d and In 5p."], "values": {"filled_shells": {"Hg 5d": {"electrons_per_atom": 9.9, "centre_eV": -7.34, "lower_mark_eV": -7.6, "upper_mark_eV": -7.0}, "In 5s": {"electrons_per_atom": 1.6, "centre_eV": -4.48, "lower_mark_eV": -7.8, "upper_mark_eV": -1.1}, "In 5p": {"electrons_per_atom": 1.7, "centre_eV": null, "lower_mark_eV": null, "upper_mark_eV": -0.8}, "Bi 6s": {"electrons_per_atom": 1.8, "centre_eV": -10.75, "lower_mark_eV": -11.8, "upper_mark_eV": -4.8}, "Bi 6p": {"electrons_per_atom": 3.2, "centre_eV": -2.9, "lower_mark_eV": -6.8, "upper_mark_eV": -0.8}}, "states_at_the_fermi_level_per_eV_per_atom": 0.3, "mean_states_per_eV_per_atom_in_ranges_from_the_fermi_level": {"−1.5 to 0 eV": 0.37, "−0.3 to 0 eV": 0.32, "0 to 0.3 eV": 0.36, "0 to 1.5 eV": 0.48}, "shares_at_the_fermi_level_percent": {"In 5p": 44, "Bi 6p": 23, "In 5s": 18, "Bi 6s": 4, "Hg 5d": 1, "the rest": 11}, "states_at_the_fermi_level_per_eV_per_atom_of_its_element": {"Hg 5d": 0.008, "In 5s": 0.11, "In 5p": 0.27, "Bi 6s": 0.043, "Bi 6p": 0.27}}, "structure": {"cell": {"a": 7.62}, "sites": [["Hg", "4a", 0, 0, 0], ["In", "8c", 0.25, 0.25, 0.25], ["Bi", "4b", 0.5, 0.5, 0.5]], "relaxed_in": "r²SCAN+rVV10", "starting_structure": "a calculated one from the Alexandria database"}, "ground_state": {"method": "r²SCAN+rVV10", "program": "our DFT code", "energy_above_hull_meV_per_atom": 33, "magnetic_order": "none"}, "notes_on_the_results": {"notes": ["Part of In 5p lies far down, among the s bands, which pull its lower mark down to −10.2 eV, and can pull its centre too, which comes out at −3.93 eV, so neither is given as a value.", "Within 1.5 eV of the Fermi level the density of states, per eV and atom and averaged over about 0.1 eV, is highest (0.63) at the lower end of that range. Within 1.5 eV of the Fermi level it is lowest (0.29) at −0.40 eV."]}, "run_times": {"this_property": ["Our DFT code, r²SCAN+rVV10 single point with density of states (4 atoms, 8×8×8 k-mesh, 15×15×15 k-mesh for the density of states): 8 s on 4 vCPUs (AMD EPYC)."]}}